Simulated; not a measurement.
{"formula": "Sr2MgAu4Si3", "space_group": "P-4m2", "property": "plasma frequency and Fermi velocity", "method": {"name": "r²SCAN", "program": "The DFT code and BoltzTraP2 26.3.1", "known_error": "In our tests on 28 metals, its plasma frequencies missed the measured ones by 13% in the median and were mostly too high, most of all in the magnets Fe and FeSn, at 1.7 and 2.6 times the measured."}, "notes": ["BoltzTraP2 interpolated the bands from 252 irreducible k-points. The sums over the Fermi surface are at 300 K, without spin–orbit coupling. The plasma frequency is Drude's, unscreened. All electrons are taken to have one mean free path λ, which isn't calculated. Correlations that make electrons heavier are left out."], "structure": {"cell": {"a": 4.409, "c": 10.573}, "sites": [["Sr", "2g", 0, 0.5, 0.2587], ["Mg", "1a", 0, 0, 0], ["Au", "1c", 0.5, 0.5, 0.5], ["Au", "1d", 0, 0, 0.5], ["Au", "2g", 0, 0.5, 0.8622], ["Si", "1b", 0.5, 0.5, 0], ["Si", "2g", 0, 0.5, 0.6281]], "relaxed_in": "r²SCAN", "starting_structure": "a calculated one from the Alexandria database"}, "values": {"plasma_frequency_eV": 4.9, "rms_fermi_velocity_1e5_m_per_s": 6.75, "resistivity_times_mean_free_path_1e-16_ohm_m2": 15.2, "lowest_plasma_frequency_eV": 4.88, "highest_plasma_frequency_eV": 4.92, "resistivity_times_mean_free_path_along_best_axis_1e-16_ohm_m2": 14.7, "resistivity_times_mean_free_path_along_worst_axis_1e-16_ohm_m2": 16.4}, "ground_state": {"method": "r²SCAN", "program": "dft", "energy_above_hull_meV_per_atom": 41, "magnetic_order": "none"}, "notes_on_the_results": {"notes": ["The plasma frequency is 4.88 eV in the ab plane and 4.92 along c, with a root mean square of 4.90. On their own k-mesh, these sums have 0.41 states per eV and atom at the Fermi level.", "The resistivity times λ is 14.7 × 10⁻¹⁶ Ω m² in the ab plane and 16.4 along c, with a harmonic mean of 15.2."]}, "run_times": {"this_property": ["r²SCAN single point with band energies (10 atoms, 256 k-points, bands at 50 k-points): 29 s on 4 vCPUs (AMD EPYC).", "r²SCAN single point with band energies, 4 runs (10 atoms, 256 k-points): from 16 s (bands at 105 k-points) to 38 s (bands at 320 k-points) on 16 vCPUs (AMD EPYC), summing to 1.7 min.", "BoltzTraP2, band interpolation and Boltzmann transport, 3 runs (10 atoms, 6 bands): from 7 s (50 irreducible k-points) to 8 s (252 irreducible k-points) on 4 vCPUs (Intel Xeon), summing to 22 s.", "Together these used 31 vCPU-minutes."]}}